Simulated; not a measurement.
{"formula": "Au5Zn4Bi", "space_group": "P4/mmm", "property": "electric field gradients and quadrupole couplings", "method": {"name": "r²SCAN", "program": "dft", "known_error": "These runs use's own PAW data, which differ from the ground state's."}, "notes": ["Spin–orbit coupling is left out, which can move the gradients at and beside Au and Bi. In our tests it moved some heavy elements' by next to nothing, and Bi's in Bi₂Se₃ by over half."], "structure": {"cell": {"a": 3.213, "c": 16.815}, "sites": [["Au", "1a", 0, 0, 0], ["Au", "2g", 0, 0, 0.1809], ["Au", "2g", 0, 0, 0.3584], ["Zn", "2h", 0.5, 0.5, 0.0911], ["Zn", "2h", 0.5, 0.5, 0.2731], ["Bi", "1d", 0.5, 0.5, 0.5]], "relaxed_in": "r²SCAN", "starting_structure": "a calculated one from the Alexandria database"}, "values": {"sites": {"Au1": {"Vzz_1e21_V_per_m2": -3.93, "asymmetry": 0.0, "isotope": "197Au", "quadrupole_coupling_size_MHz": 52.0, "highest_NQR_line_MHz": 26.0}, "Au2": {"Vzz_1e21_V_per_m2": -3.7, "asymmetry": 0.0, "isotope": "197Au", "quadrupole_coupling_size_MHz": 49.0, "highest_NQR_line_MHz": 24.5}, "Au3": {"Vzz_1e21_V_per_m2": 1.03, "asymmetry": 0.0, "isotope": "197Au", "quadrupole_coupling_size_MHz": 13.7, "highest_NQR_line_MHz": 6.83}, "Zn1": {"Vzz_1e21_V_per_m2": -0.24, "asymmetry": 0.0, "isotope": "67Zn", "quadrupole_coupling_size_MHz": 0.709, "highest_NQR_line_MHz": 0.213}, "Zn2": {"Vzz_1e21_V_per_m2": 0.32, "asymmetry": 0.0, "isotope": "67Zn", "quadrupole_coupling_size_MHz": 0.929, "highest_NQR_line_MHz": 0.279}, "Bi": {"Vzz_1e21_V_per_m2": 30.7, "asymmetry": 0.0, "Vzz_axis": "along c", "isotope": "209Bi", "quadrupole_coupling_size_MHz": 313, "highest_NQR_line_MHz": 52.2}}}, "ground_state": {"method": "r²SCAN", "program": "dft", "energy_above_hull_meV_per_atom": 59, "magnetic_order": "none"}, "notes_on_the_results": {"notes": ["The gradients are for atoms at rest. Vzz is the tensor's principal value of largest size. A coupling is the size of eQVzz/h, for the isotope's tabulated quadrupole moment Q (Stone, IAEA, INDC(NDS)-0833, 2021, and for Bi arXiv:2503.19488). A site's number counts its element's sites in the structure's order.", "By Löwdin's projections in the DFT code, Bi's p orbital along the axis of Vzz holds 1.14 electrons, and the two across it 1.07 each on average. These counts move charge from anions to cations, so they compare only between sites with like neighbours, and to about 0.03 electron. In our tests an imbalance of under 0.2 electron followed the gradient poorly.", "The gradient at Au1, Au2 and Au3 is less sure than the known error says. Those of linear gold(I) were 11 to 38% too small, and those of square-planar gold(III) up to 1.9 mm/s off, most of all where the measured one is near zero.", "At Au1, Au2, Au3, Zn1 and Zn2, a coarser mesh of k-points may change the gradient by up to a quarter, or by 0.04 × 10²¹ V/m² where it is small."]}, "run_times": {"this_property": ["r²SCAN single point with electric field gradients (10 atoms, 2,352 k-points): 2.7 min on 4 vCPUs (Intel Xeon).", "r²SCAN single point with electric field gradients on a coarser k-mesh as a check (10 atoms, 1,176 k-points): 58 s on 4 vCPUs (Intel Xeon).", "r²SCAN single point (10 atoms, 484 k-points): 31 s on 4 vCPUs (AMD EPYC).", "Together these used 17 vCPU-minutes."]}}